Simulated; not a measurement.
{"formula": "Rb2Ni(H2P2O7)2·2H2O", "space_group": "P-1", "property": "surface energy and band edges", "of": {"face": "(0 1 0)", "termination": "half a plane of O, with H at 0.22 Å and O at 0.50 Å beneath it as cut"}, "method": {"name": "r²SCAN+U (U = 2.4 eV on Ni) on a slab, with HSE06 for the band edges that are marked so", "program": "dft", "known_error": "Magnets with a gap are untested, and on ten faces of other crystals ionisation energies were on average 0.8 eV too low in r²SCAN and 0.4 eV off in HSE06, and up to 1.7 and 1.1 too low. No slab in those tests had a U."}, "notes": ["The slab was started in the crystal's magnetic order, and no other was tried at the face.", "The band edges are the crystal's own, and leave out the face's states in the gap.", "The moments are sizes, for each element's outermost atoms, however deep those lie. Each is within a sphere whose radius is about 0.4 of its atom's shortest bond, so a change in that bond at the face changes the value by that alone.", "The cut leaves half of one plane on each side, and a face that ends in a whole plane can have very different values.", "The cut breaks 7.9 Rb–O (2.97 to 3.08 Å) bonds per nm², besides 7.9 H···O (1.51 to 1.80 Å) hydrogen bonds, for the two new faces together.", "With a U, the d or f electrons at a face may have several states, and no other was sought.", "The slab is bare and stoichiometric. A learned potential (PET-OMat) chose its cut and starting positions, from which r²SCAN+U relaxed it, with its middle held. A reconstruction may have been missed.", "The remaining notes are on the crystal's structure and ground state.", "In our tests on oxides of divalent Mn or Ni, the gap in r²SCAN with a U was mostly too narrow, by up to 1.8 eV.", "r²SCAN+U can choose the wrong magnetic order, or give one to a crystal that really has none."], "caution": "The crystal's structure or ground state is in some doubt; see the notes after the results.", "values": {"surface_energy_J_per_m2": 0.28, "ionisation_energy_eV": 7.77, "electron_affinity_eV": 2.66, "ionisation_energy_hse06_eV": 8.4, "electron_affinity_hse06_eV": 2.15, "gap_at_face_eV": 4.91, "filled_surface_states_above_valence_top_eV": 0.19, "tensile_surface_stress_averaged_over_directions_N_per_m": 0.3, "outer_atoms_move_out_from_slab_middle_A": {"O": -0.39}, "moment_within_spheres_of_topmost_atoms_μB": {"Ni": 1.74}, "their_moment_within_spheres_in_the_crystal_μB": {"Ni": 1.75}}, "structure": {"cell": {"a": 6.935, "b": 7.334, "c": 7.705, "alpha": 81.6, "beta": 70.6, "gamma": 85.56}, "sites": [["Rb", "2i", 0.4041, 0.7805, 0.2071], ["Ni", "1a", 0, 0, 0], ["H", "2i", 0.1159, 0.3198, 0.7957], ["H", "2i", 0.1184, 0.1838, 0.6535], ["H", "2i", 0.2363, 0.466, 0.0452], ["H", "2i", 0.4202, 0.233, 0.4196], ["P", "2i", 0.1517, 0.2326, 0.2604], ["P", "2i", 0.2635, 0.6974, 0.7443], ["O", "2i", 0.0513, 0.2115, 0.7808], ["O", "2i", 0.0899, 0.7332, 0.6444], ["O", "2i", 0.1878, 0.1151, 0.1075], ["O", "2i", 0.2301, 0.155, 0.4166], ["O", "2i", 0.2447, 0.4267, 0.1758], ["O", "2i", 0.2379, 0.504, 0.8464], ["O", "2i", 0.2548, 0.8481, 0.8595], ["O", "2i", 0.4566, 0.7088, 0.5675]], "relaxed_in": "r²SCAN+U (U = 2.4 eV on Ni)", "starting_structure": "a calculated one from the Materials Project", "slab": {"atoms": 93, "thickness_A": 21.8, "surface_cell": {"a": 6.94, "b": 7.71, "gamma": 109.4}}}, "ground_state": {"method": "r²SCAN+U", "program": "dft", "energy_above_hull_meV_per_atom": 0, "magnetic_order": "ferromagnetic", "kind_of_order_is_decided_in_this_method": false}, "notes_on_the_results": {"notes": ["The remaining notes are on the crystal's structure and ground state.", "The magnetic order is undecided, since the lowest states are too close to rank with confidence.", "The gap depends on the order: in r²SCAN+U and on the same k-points, another state, with opposed spins and no net moment, has a gap that is 0.05 eV wider."]}, "run_times": {"this_property": ["The learned potential PET-OMat, first guess at the structure, which DFT may not use (31 atoms): 25 s on 4 vCPUs (AMD EPYC).", "The learned potential PET-OMat, screening and relaxations of candidate slabs, 4 runs: from 2.9 min (at most 96 atoms, 1 face) to 14 min (at most 96 atoms, 12 faces) on 16 vCPUs (AMD EPYC), summing to 26 min.", "r²SCAN+U relaxation in a fixed cell, 6 runs (9 k-points, spin-polarised, cell with vacuum): from 75 s (93 atoms, 6 steps) to 2.4 min (93 atoms, 13 steps) on 16 vCPUs (AMD EPYC), summing to 10 min.", "r²SCAN+U single point, 12 runs (spin-polarised): from 11 s (31 atoms, 36 k-points) to 54 s (93 atoms, 9 k-points, cell with vacuum) on 16 vCPUs (AMD EPYC), summing to 6.3 min.", "r²SCAN+U single point with band energies, 5 runs (spin-polarised): from 11 s (31 atoms, 18 k-points, bands at 1 k-point) to 1.9 min (93 atoms, 9 k-points, bands at 20 k-points, cell with vacuum) on 16 vCPUs (AMD EPYC), summing to 6.1 min.", "HSE06 single point with band energies (31 atoms, 18 k-points, bands at 7 k-points, spin-polarised): 57 s on 16 vCPUs (AMD EPYC).", "HSE06 single point, 3 runs (62 atoms, 4 k-points, spin-polarised, cell with vacuum): 94 s to 1.8 min each on 16 vCPUs (AMD EPYC), summing to 5.1 min.", "Together these used 15 vCPU-hours.", "These runs were for 3 cuts of its faces together."]}}